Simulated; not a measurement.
{"material": "amorphous SiO₂/largely crystalline HfO₂ with an oxide layer of 75% W and 25% Rb", "family": "dipole layers between amorphous silica and largely crystalline hafnia", "design": {"dopant": "W", "codopant": "Rb", "share": 25}, "added_cations_1e14_per_cm2": {"Rb": 1.81, "W": 5.44}, "method": "Learned potentials made this structure. NEP89 quenched the two films, and PET-MAD relaxed them, and then, with every mass set to 25 u, melted the middle of the stack at 5000 K, held it at 3200 K for 4.5 ps, cooled it to 1400 K in 9 ps and then to 100 K, and relaxed it. r²SCAN at 500 eV (PAW, Γ point, dipole correction) then relaxed it for up to 12 steps, towards 0.12 eV/Å. Atoms tagged 0 stayed where the potentials put them, and those tagged 2 moved as one body. The undoped stacks' and crystalline oxides' values were calculated beforehand in the DFT code, with the same PAW files. A threshold shift is the vacuum step of a blank, which is the same stack with a layer of HfO₂, less this stack's.", "check_against_measurements": "This method missed its check: for six elements, differences between mean shifts were 0.32 V off, where 0.25 was allowed and predicting no change gives 0.44. That supports a large change's direction, and not its size. The other quantities are unchecked. No measured shift was compared for Rb. No measured shift was compared for W.", "limits": "There is no silicon channel, gate metal or fixed charge, and the layer was put at the interface by hand. The potentials have no explicit long-range electrostatics. PET-MAD's energies favour large dipoles more than r²SCAN's do, so it probably exaggerates differences between layers. The slab's free faces can set its gap. The melt's height is fixed by an assumed volume for each oxide, which the added thickness mostly repeats.", "note": "This is one small glass. Its step scatters from glass to glass by 0.6 to 1.2 V, depending on the layer, so only the mean of many is a prediction. A state's shares are as the DFT code divides it among the atoms, and another division would give other shares.", "zero_of_the_shifts": "The blank only adds HfO₂ to HfO₂, which should shift nothing, yet its vacuum step lies 0.26 ± 0.05 V from that of the stack with no layer, for an unknown cause. So the zero of these shifts is unsure by about that much, and those from the blank were mostly more negative than the measured ones.", "threshold_shift_of_all_cells_V": {"mean": -0.943, "standard_error": 0.091, "cells": 125, "mean_from_the_stack_with_no_layer": -0.665}, "r2SCAN": {"vacuum_step_hafnia_less_silica_eV": -0.558, "slab_gap_eV": 2.361, "highest_filled_state_shares": {"Si": 0.0, "O": 0.95, "Hf": 0.05, "W": 0.0, "Rb": 0.0}, "lowest_empty_state_shares": {"Si": 0.01, "O": 0.39, "Hf": 0.0, "W": 0.59, "Rb": 0.0}, "threshold_shift_V": -0.709, "largest_force_left_eV_per_angstrom": 0.293, "dopants": {"Rb": {"effective_coordination_number": 6.26, "oxygen_bond_angstrom": 2.991, "share_of_its_oxygens_on_Si": 0.08, "share_of_its_oxygens_on_Hf": 0.62}, "W": {"effective_coordination_number": 4.7, "oxygen_bond_angstrom": 1.847, "share_of_its_oxygens_on_Si": 0.24, "share_of_its_oxygens_on_Hf": 0.32}}, "Si_O_Si_bridges": 45, "oxygens_on_one_Si": 6, "O_O_bonds": 0}, "structure_from_the_learned_potentials": {"cell_angstrom": [10.5, 10.5, 30.0], "elements": "Si O Si O O O O O O Si O O Si O O O Si O O O Si O O O Si O O O O O Si O Si Si Si Si Si Si O O O O O Si Si O O O Si O O Si O Si Si O O Si O Si O O O O Si O O O O O Si O O O O Hf O O O O Hf O O Hf O Hf Hf O O O O O Hf O Hf O Hf O Hf Hf Hf O Hf O Hf O Hf O Hf O O Hf O O Hf O Hf O O O O O O Hf Hf Hf Hf O O O O Hf O O O O O O O O O Hf O O O O O W W W O W O O O O O W O O Rb O O O W O O O Rb O O", "tags": "110101100111101110000000111110101111000111001001001010011001101110010001122221121222121211112112111212122211222112112211121112211222222211112212111111111111111111111111111", "positions_angstrom": [[0.24, 2.069, 12.891], [9.259, 2.082, 12.243], [9.562, 9.841, 6.339], [6.456, 8.116, 10.474], [8.583, 8.67, 5.731], [0.634, 3.554, 13.355], [1.419, 1.584, 11.887], [3.155, 3.699, 7.894], [9.185, 4.072, 5.634], [3.566, 5.635, 11.363], [0.036, 0.595, 9.925], [8.176, 6.373, 12.559], [7.78, 7.986, 9.541], [2.905, 9.26, 7.627], [3.971, 8.812, 9.932], [5.682, 3.225, 9.757], [2.678, 9.454, 9.23], [1.441, 1.63, 7.33], [7.373, 2.01, 5.814], [2.531, 6.176, 7.344], [7.741, 3.559, 6.265], [5.068, 5.57, 7.624], [2.299, 7.861, 5.404], [6.284, 1.317, 8.085], [1.4, 1.394, 10.293], [1.375, 2.864, 9.634], [8.916, 9.115, 9.848], [4.667, 4.51, 11.813], [5.935, 9.365, 19.29], [8.574, 0.166, 7.356], [5.97, 10.323, 13.365], [7.752, 3.458, 7.921], [4.973, 8.362, 11.118], [6.918, 2.497, 8.986], [6.009, 3.846, 11.23], [7.757, 1.687, 11.808], [7.122, 0.737, 6.829], [2.515, 6.272, 5.726], [0.587, 4.054, 7.35], [2.638, 0.509, 9.737], [6.604, 2.749, 12.271], [3.407, 5.581, 9.75], [2.121, 0.061, 5.426], [1.067, 1.28, 5.761], [8.592, 5.659, 11.164], [4.037, 5.784, 5.25], [10.129, 0.573, 5.427], [1.234, 8.793, 9.721], [3.575, 5.255, 8.178], [0.416, 9.106, 6.851], [7.314, 4.734, 10.887], [7.108, 8.424, 6.43], [10.06, 5.005, 11.39], [5.492, 5.781, 6.064], [1.964, 9.177, 6.301], [7.329, 0.277, 12.526], [5.1, 9.462, 12.297], [1.657, 3.068, 8.066], [7.347, 8.009, 7.99], [0.62, 5.047, 12.663], [8.612, 6.644, 9.894], [6.373, 9.893, 6.271], [4.278, 7.04, 11.758], [2.138, 5.405, 12.117], [10.394, 9.535, 10.298], [0.985, 2.749, 5.052], [1.237, 5.369, 5.178], [7.784, 1.772, 10.173], [6.233, 7.219, 5.798], [6.572, 4.59, 5.738], [0.334, 4.105, 5.749], [6.437, 0.417, 17.034], [9.63, 9.817, 15.859], [2.425, 8.228, 23.128], [0.662, 3.295, 24.943], [4.174, 7.115, 23.414], [5.92, 5.708, 22.929], [0.654, 1.602, 21.322], [4.138, 1.6, 21.207], [7.678, 0.488, 24.88], [5.93, 0.248, 20.807], [4.17, 3.299, 24.941], [0.668, 0.486, 24.885], [4.168, 1.864, 23.416], [2.469, 6.798, 19.26], [0.674, 7.112, 23.421], [9.432, 5.515, 20.776], [7.666, 3.298, 24.939], [7.691, 4.362, 20.982], [6.931, 6.675, 14.884], [7.758, 9.582, 20.985], [2.344, 4.062, 19.188], [9.416, 4.448, 24.516], [9.322, 6.987, 16.073], [5.891, 5.425, 20.777], [2.412, 0.451, 22.931], [9.394, 0.311, 20.794], [4.172, 10.47, 16.036], [7.672, 2.935, 19.517], [2.416, 4.447, 24.516], [2.435, 0.211, 20.782], [5.918, 2.979, 23.121], [0.849, 8.039, 19.564], [4.166, 5.739, 24.882], [0.664, 1.861, 23.414], [4.18, 8.547, 24.943], [7.553, 8.094, 19.621], [9.398, 7.018, 19.285], [5.919, 4.449, 24.51], [7.674, 8.548, 24.941], [5.924, 8.231, 23.119], [4.212, 8.16, 19.538], [0.189, 0.866, 14.017], [9.417, 5.708, 22.935], [2.467, 5.43, 20.789], [5.932, 6.847, 19.347], [9.427, 9.7, 24.512], [9.427, 8.229, 23.127], [4.154, 4.294, 20.99], [0.555, 9.601, 20.826], [7.415, 8.353, 17.194], [0.679, 8.544, 24.948], [5.233, 1.1, 13.984], [4.197, 2.832, 19.464], [0.672, 2.932, 19.759], [7.669, 1.864, 23.41], [5.927, 9.697, 24.511], [7.682, 6.863, 21.265], [4.182, 9.581, 21.039], [5.921, 0.455, 22.929], [7.665, 5.74, 24.888], [7.674, 7.114, 23.415], [4.17, 0.488, 24.884], [2.415, 2.976, 23.131], [9.422, 0.454, 22.924], [2.41, 5.703, 22.933], [2.475, 9.313, 19.235], [5.973, 1.635, 19.396], [4.155, 6.85, 21.236], [2.313, 1.575, 19.323], [0.668, 5.736, 24.893], [2.425, 9.697, 24.516], [7.719, 1.638, 21.254], [9.416, 2.982, 23.122], [0.698, 6.851, 21.231], [4.213, 2.395, 17.364], [0.62, 8.168, 17.479], [10.33, 9.519, 13.795], [5.87, 9.363, 16.539], [7.564, 3.192, 15.646], [0.047, 6.033, 13.789], [4.406, 1.758, 15.662], [9.495, 1.635, 19.305], [8.495, 4.569, 14.831], [6.219, 9.335, 14.697], [2.898, 2.279, 15.028], [4.615, 8.329, 17.356], [9.395, 8.578, 17.086], [8.185, 1.746, 14.988], [5.9, 4.078, 19.214], [1.583, 0.38, 16.887], [5.774, 3.217, 15.387], [7.854, 3.148, 17.381], [0.695, 4.347, 21.178], [8.552, 6.461, 14.39], [8.929, 8.385, 13.912], [9.165, 9.453, 18.72], [1.201, 8.722, 14.391], [1.991, 5.686, 16.423], [9.542, 4.139, 19.27], [10.492, 9.429, 11.958]]}, "structure_after_r2SCAN": {"cell_angstrom": [10.5, 10.5, 30.0], "elements": "Si O Si O O O O O O Si O O Si O O O Si O O O Si O O O Si O O O O O Si O Si Si Si Si Si Si O O O O O Si Si O O O Si O O Si O Si Si O O Si O Si O O O O Si O O O O O Si O O O O Hf O O O O Hf O O Hf O Hf Hf O O O O O Hf O Hf O Hf O Hf Hf Hf O Hf O Hf O Hf O Hf O O Hf O O Hf O Hf O O O O O O Hf Hf Hf Hf O O O O Hf O O O O O O O O O Hf O O O O O W W W O W O O O O O W O O Rb O O O W O O O Rb O O", "tags": "110101100111101110000000111110101111000111001001001010011001101110010001122221121222121211112112111212122211222112112211121112211222222211112212111111111111111111111111111", "positions_angstrom": [[0.366, 2.133, 12.822], [9.402, 2.088, 12.138], [9.562, 9.841, 6.339], [6.543, 8.164, 10.479], [8.583, 8.67, 5.731], [0.71, 3.622, 13.296], [1.549, 1.643, 11.827], [3.155, 3.699, 7.894], [9.185, 4.072, 5.634], [3.666, 5.665, 11.35], [0.114, 0.629, 9.849], [8.243, 6.471, 12.493], [7.845, 8.015, 9.522], [2.905, 9.26, 7.627], [4.065, 8.901, 9.96], [5.738, 3.23, 9.78], [2.755, 9.488, 9.234], [1.441, 1.63, 7.33], [7.373, 2.01, 5.814], [2.531, 6.176, 7.344], [7.741, 3.559, 6.265], [5.068, 5.57, 7.624], [2.299, 7.861, 5.404], [6.284, 1.317, 8.085], [1.469, 1.424, 10.248], [1.385, 2.906, 9.627], [8.999, 9.135, 9.781], [4.778, 4.558, 11.81], [6.227, 10.011, 18.787], [8.574, 0.166, 7.356], [6.101, 10.393, 13.392], [7.752, 3.458, 7.921], [5.071, 8.414, 11.14], [6.943, 2.484, 8.988], [6.114, 3.878, 11.23], [7.875, 1.709, 11.78], [7.122, 0.737, 6.829], [2.515, 6.272, 5.726], [0.587, 4.054, 7.35], [2.712, 0.561, 9.676], [6.753, 2.794, 12.256], [3.463, 5.599, 9.744], [2.121, 0.061, 5.426], [1.067, 1.28, 5.761], [8.674, 5.71, 11.128], [4.037, 5.784, 5.25], [10.129, 0.573, 5.427], [1.32, 8.823, 9.722], [3.575, 5.255, 8.178], [0.416, 9.106, 6.851], [7.408, 4.765, 10.852], [7.108, 8.424, 6.43], [10.146, 5.063, 11.345], [5.492, 5.781, 6.064], [1.964, 9.177, 6.301], [7.448, 0.318, 12.522], [5.24, 9.448, 12.373], [1.657, 3.068, 8.066], [7.347, 8.009, 7.99], [0.712, 5.114, 12.615], [8.68, 6.666, 9.834], [6.373, 9.893, 6.271], [4.362, 7.079, 11.737], [2.241, 5.448, 12.094], [10.465, 9.577, 10.251], [0.985, 2.749, 5.052], [1.237, 5.369, 5.178], [7.836, 1.751, 10.141], [6.233, 7.219, 5.798], [6.572, 4.59, 5.738], [0.334, 4.105, 5.749], [6.644, 1.097, 16.597], [9.959, 9.865, 15.674], [2.783, 8.82, 22.868], [1.02, 3.887, 24.683], [4.532, 7.707, 23.155], [6.278, 6.3, 22.669], [1.011, 2.199, 21.063], [4.498, 2.18, 20.952], [8.036, 1.08, 24.62], [6.267, 0.848, 20.524], [4.528, 3.891, 24.682], [1.027, 1.078, 24.626], [4.526, 2.456, 23.157], [2.818, 7.392, 19.056], [1.032, 7.704, 23.162], [9.759, 6.073, 20.517], [8.024, 3.89, 24.679], [8.037, 4.945, 20.771], [7.113, 6.818, 14.882], [8.055, 10.195, 20.621], [2.711, 4.639, 18.979], [9.775, 5.039, 24.256], [9.526, 7.137, 16.014], [6.239, 5.994, 20.556], [2.771, 1.043, 22.671], [9.775, 0.868, 20.538], [4.384, 10.842, 16.253], [8.021, 3.501, 19.305], [2.774, 5.039, 24.256], [2.797, 0.805, 20.54], [6.276, 3.571, 22.861], [1.179, 8.684, 19.347], [4.525, 6.33, 24.623], [1.022, 2.453, 23.154], [4.539, 9.139, 24.683], [7.884, 8.66, 19.357], [9.625, 7.471, 18.876], [6.277, 5.04, 24.25], [8.032, 9.139, 24.681], [6.283, 8.823, 22.86], [4.496, 8.68, 19.282], [0.422, 0.938, 13.937], [9.775, 6.299, 22.676], [2.811, 6.006, 20.552], [6.266, 7.466, 19.176], [9.785, 10.292, 24.252], [9.786, 8.821, 22.868], [4.507, 4.881, 20.763], [0.952, 10.191, 20.688], [7.802, 8.912, 17.136], [1.037, 9.136, 24.689], [5.306, 1.165, 13.93], [4.534, 3.434, 19.226], [1.029, 3.513, 19.512], [8.028, 2.455, 23.15], [6.285, 10.289, 24.252], [8.087, 7.462, 21.002], [4.58, 10.158, 20.721], [6.28, 1.047, 22.669], [8.023, 6.332, 24.628], [8.032, 7.706, 23.156], [4.529, 1.08, 24.625], [2.773, 3.567, 22.871], [9.781, 1.046, 22.665], [2.769, 6.295, 22.673], [2.779, 9.898, 18.998], [6.318, 2.219, 19.139], [4.492, 7.424, 21.0], [2.66, 2.148, 19.081], [1.026, 6.328, 24.633], [2.784, 10.289, 24.257], [8.09, 2.212, 20.991], [9.774, 3.574, 22.863], [0.979, 7.45, 20.942], [4.512, 2.971, 17.173], [1.079, 8.422, 17.222], [10.551, 9.598, 13.744], [6.138, 9.885, 16.644], [7.83, 3.31, 15.485], [0.162, 6.161, 13.686], [4.675, 2.064, 15.596], [9.89, 2.156, 19.042], [8.68, 4.711, 14.67], [6.413, 9.549, 14.801], [3.156, 2.495, 14.919], [4.886, 8.626, 17.181], [9.809, 8.669, 16.998], [8.584, 1.918, 14.833], [6.263, 4.67, 18.986], [1.56, 1.005, 16.725], [6.062, 3.416, 15.082], [8.183, 3.463, 17.201], [1.029, 4.939, 20.921], [8.708, 6.621, 14.304], [9.112, 8.476, 13.818], [9.847, 9.841, 18.567], [1.473, 8.775, 14.169], [3.035, 6.782, 15.948], [9.859, 4.673, 19.04], [10.567, 9.539, 11.893]]}, "run_times": ["melt and quench of 2 cells with the learned potential PET-MAD, 64 runs (171 atoms): 2,789 to 5,677 s each on 4 vCPUs (AMD EPYC, Intel Xeon).", "r²SCAN relaxation, 128 runs (171 atoms): 146 to 1,477 s each on 16 vCPUs (AMD EPYC, Intel Xeon).", "HSE06 single point, 4 runs (171 atoms): 483 to 1,180 s each on 16 vCPUs (AMD EPYC, Intel Xeon)."]}